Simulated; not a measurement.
{"formula": "Nb6Mo3Rh", "space_group": "P2_1/m", "property": "relaxed structure and formation energy", "method": {"name": "r²SCAN", "program": "dft", "known_error": "On alloys and other crystals with few anions or none in our tests, it missed measured formation enthalpies by 0.05 eV per atom and volumes by 1.5% on average. Its competing phases and elements may have used any of our builds. Put on one zero, their energies agreed within 0.13 meV per atom in nine of ten, but about one magnetic run in fifty ended in another state."}, "notes": ["A learned potential took the relaxation's first steps, and DFT finished it. No distortion of lower symmetry was looked for, except any that an order of spins or orbitals brings, so the crystal may be unstable against one.", "The hull is built from a list of measured and predicted phases of these elements, in the same method. Most of those were relaxed by a learned potential and then loosely by DFT, which in a few left the potential's cell as it was.", "In our tests the cohesive energies of 22 transition metals missed by 0.4 eV per atom on average, and a compound carries its elements' errors in proportion.", "The states at the Fermi level are averaged over about 0.1 eV.", "A label such as Nb1 counts that element's sites, in the structure's order.", "The formation energy is relative to bcc Nb, bcc Mo and fcc Rh.", "Our list of phases has no other structure of this formula, so none was compared."], "values": {"formation_energy_eV_per_atom": -0.183, "energy_above_hull_meV_per_atom": 21, "cohesive_energy_eV_per_atom": 6.28, "band_gap_eV": 0.0, "states_at_fermi_level_per_eV_per_atom": 0.63, "unenhanced_sommerfeld_coefficient_mJ_per_K2_per_mol_of_atoms": 1.49, "density_g_per_cm3": 9.39, "volume_Å3_per_atom": 16.77, "magnetic_order": "none", "dimensions_of_bonding": 3, "is_polar": false, "nearest_neighbours_Å": {"Nb–Mo": 2.74, "Nb–Nb": 2.77, "Nb–Rh": 2.77}, "neighbours": {"Nb1": "7 Mo at 2.78 to 2.83 Å and 7 Nb at 2.85 to 3.23 Å", "Nb2 and Nb5": "4 Mo at 2.74 to 2.82 Å, 7 Nb (1 at 2.77 to 2.79 and 6 at 3.15 to 3.26 Å) and 3 Rh at 2.77 to 2.81 Å", "Nb3": "8 Nb at 2.77 to 2.85 Å, 2 Rh at 3.20 Å and 4 Mo (1 at 3.22, 1 at 3.23 and 2 at 3.25 Å)", "Nb4": "4 Mo (1 at 2.75, 2 at 2.78 and 1 at 2.80 Å), 1 Rh at 2.80 Å and 9 Nb (3 at 2.82 to 2.83 and 6 at 3.23 to 3.31 Å)", "Nb6": "5 Mo (1 at 2.75, 3 at 2.77 and 1 at 2.81 Å), 8 Nb at 2.82 to 3.31 Å and 1 Rh at 2.83 Å", "Mo1": "8 Nb at 2.74 to 2.83 Å, 1 Rh at 3.20 Å and 5 Mo (2 at 3.22, 2 at 3.24 and 1 at 3.26 Å)", "Mo2": "11 Nb (8 at 2.78 to 2.82 and 3 at 3.22 to 3.25 Å) and 3 Mo (2 at 3.24 and 1 at 3.26 Å)", "Mo3": "9 Nb (8 at 2.74 to 2.82 and 1 at 3.23 Å), 1 Rh at 3.20 Å and 4 Mo (2 at 3.22 and 2 at 3.23 Å)", "Rh": "10 Nb (8 at 2.77 to 2.83 and 2 at 3.20 Å), 2 Mo at 3.20 Å and 2 Rh at 3.21 Å"}, "lowest_mixture_of_other_formulas": [{"formula": "Nb5Mo4", "space_group": "P-3m1", "share_of_atoms": 0.415, "formation_energy_eV_per_atom": -0.125, "structure_is_by_analogy": true}, {"formula": "Nb3Rh", "space_group": "Pm-3n", "share_of_atoms": 0.308, "formation_energy_eV_per_atom": -0.315, "structure_is_from": "the Materials Project"}, {"formula": "Nb6Mo5Rh", "space_group": "Immm", "share_of_atoms": 0.277, "formation_energy_eV_per_atom": -0.202, "structure_is_from": "Alexandria"}], "energy_above_that_mixture_meV_per_atom": 21}, "structure": {"cell": {"a": 7.893, "b": 4.57, "c": 9.663, "beta": 105.82}, "sites": [["Nb", "2e", 0.0457, 0.25, 0.3981], ["Nb", "2e", 0.2489, 0.25, 0.9966], ["Nb", "2e", 0.3511, 0.25, 0.2951], ["Nb", "2e", 0.4458, 0.25, 0.5995], ["Nb", "2e", 0.6537, 0.25, 0.1991], ["Nb", "2e", 0.857, 0.25, 0.8037], ["Mo", "2e", 0.1537, 0.25, 0.7023], ["Mo", "2e", 0.7481, 0.25, 0.5013], ["Mo", "2e", 0.9475, 0.25, 0.0994], ["Rh", "2e", 0.5503, 0.25, 0.9011]], "relaxed_in": "r²SCAN", "before_relaxation": {"source": "a calculated one from the Alexandria database", "space_group": "P2_1/m", "cell": {"a": 7.961, "b": 4.587, "c": 9.718, "beta": 105.84}, "sites": [["Nb", "2e", 0.0456, 0.25, 0.3986], ["Nb", "2e", 0.2485, 0.25, 0.9968], ["Nb", "2e", 0.3505, 0.25, 0.2957], ["Nb", "2e", 0.4459, 0.25, 0.599], ["Nb", "2e", 0.6542, 0.25, 0.1996], ["Nb", "2e", 0.8576, 0.25, 0.8032], ["Mo", "2e", 0.1536, 0.25, 0.7022], ["Mo", "2e", 0.7482, 0.25, 0.5013], ["Mo", "2e", 0.9481, 0.25, 0.0995], ["Rh", "2e", 0.5506, 0.25, 0.9002]]}}, "notes_on_the_results": {"notes": ["No lower state came from starting with parallel spins."]}, "run_times": {"relaxation_and_ground_state": ["The learned potential PET-MAD, first guess at the structure, which DFT may not use (20 atoms): 10 s on 4 vCPUs (Intel Xeon).", "r²SCAN single point (20 atoms, 32 k-points, spin-polarised): 25 s on 4 vCPUs (Intel Xeon).", "r²SCAN single point, 4 runs (20 atoms): from 10 s (96 k-points, light settings) to 26 s (270 k-points) on 16 vCPUs, summing to 85 s.", "r²SCAN relaxation, 2 runs (20 atoms): 24 s (270 k-points, 5 steps) and 33 s (120 k-points, 6 steps) on 16 vCPUs.", "r²SCAN single point with band energies (20 atoms, 140 k-points, bands at 200 k-points): 19 s on 16 vCPUs (AMD EPYC).", "Together these used 45 vCPU-minutes."]}}